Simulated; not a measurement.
{"series": "Crystals in I4/mmm with 2 As, 1 Sr and 2 X in the primitive cell: Hall coefficients", "what_changes": "the element X, and at times its site or the structure's type", "about": "These values are gathered from the members' own records, and the series may have further members that aren't given here. A pair of members is compared in the methods that have both. The methods disagree on it if two put it in opposite orders, each by more than any stated margin, and it's otherwise too close to tell if one is within that margin. Signs are counted likewise. A percentage is null where the mean size is within the margin. Agreement between methods doesn't show that they're right.", "quantities": [{"quantity": "the mean weak-field Hall coefficient at 295 K, for equal mean free paths, in 1e-10 m³/C", "methods_and_checks": ["Plane-wave PAW DFT, on perfect crystals at zero pressure, some of which may really be disordered, or stable only at another pressure or temperature. The main method is r²SCAN. Every method takes the main one's 0 K lattice. The transport is semiclassical, and the scattering isn't calculated: all states are assumed to have equal paths. The mean is a third of the Hall tensor's trace, and is negative for electrons. Our Hall coefficients missed their lab check, which was fixed beforehand for equal paths. In 15 nonmagnetic compounds at room temperature, two of them silicides and none an aluminide, the main method's differed from the measured ones by a median 59%, with one sign wrong, and 5 of 14 elements' signs were wrong too. For equal times the compounds' differed by 57%, with no sign wrong. With the phonons' own scattering they differed by 39%, with no sign wrong, in the 14 that gave a value. Most of the measurements are of films or were read off figures, and three doubtful ones were left out. Other studies of three of our worst misses, which we looked for only afterwards, differ from those used by up to tenfold and lie nearer to ours, so these figures may overstate our errors up to twofold."], "members": [{"member": "SrNi2As2 (I4/mmm)", "note": "In HSE06 the program warned of a possible lower state, with a gap or unpaired spins, though true metals can get that warning too. None was searched for. In r²SCAN its bands' parts of the mean Hall coefficient for equal paths nearly cancel, so unequal scattering could change even its sign. In r²SCAN its ρλ differs 2.3-fold between directions, so a polycrystal's Hall coefficient can lie far from this mean.", "r²SCAN": 0.073, "PBEsol": 0.152, "LAK": 0.069, "HSE06": -0.086, "r²SCAN with spin–orbit coupling": 0.075}, {"member": "SrCu2As2 (I4/mmm)", "r²SCAN": 3.78, "PBEsol": 1.98, "LAK": 4.13, "HSE06": 5.51, "r²SCAN with spin–orbit coupling": 3.72}, {"member": "SrRu2As2 (I4/mmm)", "note": "The mean Hall coefficient's sign depends on the scattering: r²SCAN's for equal paths is the opposite of that for equal times, and so may be wrong. In r²SCAN its bands' parts of the mean Hall coefficient for equal paths nearly cancel, so unequal scattering could change even its sign.", "r²SCAN": 1.16, "PBEsol": 0.805, "LAK": 1.38, "HSE06": -0.73, "r²SCAN with spin–orbit coupling": 1.07}, {"member": "SrRh2As2 (I4/mmm)", "note": "In HSE06 the program warned of a possible lower state, with a gap or unpaired spins, though true metals can get that warning too. None was searched for. The mean Hall coefficient's sign depends on the scattering: r²SCAN's for equal paths is the opposite of that for equal times, and so may be wrong. In r²SCAN its bands' parts of the mean Hall coefficient for equal paths nearly cancel, so unequal scattering could change even its sign.", "r²SCAN": -0.318, "PBEsol": -0.354, "LAK": -0.445, "HSE06": 0.783, "r²SCAN with spin–orbit coupling": -0.111}, {"member": "SrPd2As2 (I4/mmm)", "note": "In HSE06 the program warned of a possible lower state, with a gap or unpaired spins, though true metals can get that warning too. None was searched for. For a field along at least one axis, the Hall coefficient's sign depends on the scattering. In r²SCAN its bands' parts of the mean Hall coefficient for equal paths nearly cancel, so unequal scattering could change even its sign.", "r²SCAN": -0.333, "PBEsol": -0.339, "LAK": -0.306, "HSE06": -0.441, "r²SCAN with spin–orbit coupling": -0.324}], "agreement": {"margin": 0.05, "all methods": {"on_each_member's_sign": {"agree": 2, "disagree": 3}, "on_each_pair's_order": {"agree": 5, "disagree": 5}}, "PBEsol against r²SCAN": {"on_each_member's_sign": {"agree": 5, "disagree": 0}, "on_each_pair's_order": {"agree": 9, "disagree": 0, "too_close_to_tell": 1}, "mean_difference": -0.424, "mean_absolute_difference_as_percent_of_the_mean_size": 40.2, "mean_absolute_difference_in_changes_between_members_as_percent_of_their_mean_size": 42.3}, "LAK against r²SCAN": {"on_each_member's_sign": {"agree": 5, "disagree": 0}, "on_each_pair's_order": {"agree": 9, "disagree": 0, "too_close_to_tell": 1}, "mean_difference": 0.0932, "mean_absolute_difference_as_percent_of_the_mean_size": 12.9, "mean_absolute_difference_in_changes_between_members_as_percent_of_their_mean_size": 12.1}, "HSE06 against r²SCAN": {"on_each_member's_sign": {"agree": 2, "disagree": 3}, "on_each_pair's_order": {"agree": 5, "disagree": 4, "too_close_to_tell": 1}, "mean_difference": 0.135, "mean_absolute_difference_as_percent_of_the_mean_size": 88.1, "mean_absolute_difference_in_changes_between_members_as_percent_of_their_mean_size": 87.6}, "r²SCAN with spin–orbit coupling against r²SCAN": {"on_each_member's_sign": {"agree": 5, "disagree": 0}, "on_each_pair's_order": {"agree": 9, "disagree": 0, "too_close_to_tell": 1}, "mean_difference": 0.0136, "mean_absolute_difference_as_percent_of_the_mean_size": 6.5, "mean_absolute_difference_in_changes_between_members_as_percent_of_their_mean_size": 6.8}}}, {"quantity": "the mean weak-field Hall coefficient at 295 K, for equal relaxation times, in 1e-10 m³/C", "methods_and_checks": ["Plane-wave PAW DFT, on perfect crystals at zero pressure, some of which may really be disordered, or stable only at another pressure or temperature. The main method is r²SCAN. Every method takes the main one's 0 K lattice. The transport is semiclassical, and the scattering isn't calculated: all states are assumed to have equal times. The mean is a third of the Hall tensor's trace, and is negative for electrons. Our Hall coefficients missed their lab check, which was fixed beforehand for equal paths. In 15 nonmagnetic compounds at room temperature, two of them silicides and none an aluminide, the main method's differed from the measured ones by a median 59%, with one sign wrong, and 5 of 14 elements' signs were wrong too. For equal times the compounds' differed by 57%, with no sign wrong. With the phonons' own scattering they differed by 39%, with no sign wrong, in the 14 that gave a value. Most of the measurements are of films or were read off figures, and three doubtful ones were left out. Other studies of three of our worst misses, which we looked for only afterwards, differ from those used by up to tenfold and lie nearer to ours, so these figures may overstate our errors up to twofold."], "members": [{"member": "SrNi2As2 (I4/mmm)", "note": "In HSE06 the program warned of a possible lower state, with a gap or unpaired spins, though true metals can get that warning too. None was searched for. In r²SCAN its bands' parts of the mean Hall coefficient for equal paths nearly cancel, so unequal scattering could change even its sign. In r²SCAN its ρλ differs 2.3-fold between directions, so a polycrystal's Hall coefficient can lie far from this mean.", "r²SCAN": 0.386, "PBEsol": 0.423, "LAK": 0.372, "HSE06": 0.251, "r²SCAN with spin–orbit coupling": 0.432}, {"member": "SrCu2As2 (I4/mmm)", "r²SCAN": 5.57, "PBEsol": 4.34, "LAK": 6.05, "HSE06": 8.2, "r²SCAN with spin–orbit coupling": 5.45}, {"member": "SrRu2As2 (I4/mmm)", "note": "The mean Hall coefficient's sign depends on the scattering: r²SCAN's for equal paths is the opposite of that for equal times, and so may be wrong. In r²SCAN its bands' parts of the mean Hall coefficient for equal paths nearly cancel, so unequal scattering could change even its sign.", "r²SCAN": -0.233, "PBEsol": -0.375, "LAK": 0.084, "HSE06": -1.23, "r²SCAN with spin–orbit coupling": -0.444}, {"member": "SrRh2As2 (I4/mmm)", "note": "In HSE06 the program warned of a possible lower state, with a gap or unpaired spins, though true metals can get that warning too. None was searched for. The mean Hall coefficient's sign depends on the scattering: r²SCAN's for equal paths is the opposite of that for equal times, and so may be wrong. In r²SCAN its bands' parts of the mean Hall coefficient for equal paths nearly cancel, so unequal scattering could change even its sign.", "r²SCAN": 0.72, "PBEsol": 0.64, "LAK": 0.655, "HSE06": 0.986, "r²SCAN with spin–orbit coupling": 0.835}, {"member": "SrPd2As2 (I4/mmm)", "note": "In HSE06 the program warned of a possible lower state, with a gap or unpaired spins, though true metals can get that warning too. None was searched for. For a field along at least one axis, the Hall coefficient's sign depends on the scattering. In r²SCAN its bands' parts of the mean Hall coefficient for equal paths nearly cancel, so unequal scattering could change even its sign.", "r²SCAN": -0.177, "PBEsol": 0.002, "LAK": -0.277, "HSE06": -0.31, "r²SCAN with spin–orbit coupling": -0.044}], "agreement": {"margin": 0.05, "all methods": {"on_each_member's_sign": {"agree": 3, "disagree": 1, "too_close_to_tell": 1}, "on_each_pair's_order": {"agree": 9, "disagree": 1}}, "PBEsol against r²SCAN": {"on_each_member's_sign": {"agree": 4, "disagree": 0, "too_close_to_tell": 1}, "on_each_pair's_order": {"agree": 10, "disagree": 0}, "mean_difference": -0.247, "mean_absolute_difference_as_percent_of_the_mean_size": 23.5, "mean_absolute_difference_in_changes_between_members_as_percent_of_their_mean_size": 24.0}, "LAK against r²SCAN": {"on_each_member's_sign": {"agree": 4, "disagree": 1}, "on_each_pair's_order": {"agree": 9, "disagree": 1}, "mean_difference": 0.124, "mean_absolute_difference_as_percent_of_the_mean_size": 13.8, "mean_absolute_difference_in_changes_between_members_as_percent_of_their_mean_size": 12.3}, "HSE06 against r²SCAN": {"on_each_member's_sign": {"agree": 5, "disagree": 0}, "on_each_pair's_order": {"agree": 10, "disagree": 0}, "mean_difference": 0.326, "mean_absolute_difference_as_percent_of_the_mean_size": 58.7, "mean_absolute_difference_in_changes_between_members_as_percent_of_their_mean_size": 61.2}, "r²SCAN with spin–orbit coupling against r²SCAN": {"on_each_member's_sign": {"agree": 4, "disagree": 0, "too_close_to_tell": 1}, "on_each_pair's_order": {"agree": 10, "disagree": 0}, "mean_difference": -0.0074, "mean_absolute_difference_as_percent_of_the_mean_size": 8.8, "mean_absolute_difference_in_changes_between_members_as_percent_of_their_mean_size": 7.4}}}, {"quantity": "the transverse magnetoresistance at 295 K, in 10 T and for a path of 10 nm, in %", "methods_and_checks": ["Plane-wave PAW DFT, on perfect crystals at zero pressure, some of which may really be disordered, or stable only at another pressure or temperature. The main method is r²SCAN. Every method takes the main one's 0 K lattice. The transport is semiclassical, and the scattering isn't calculated: all states are assumed to have equal paths. It's a mean over three axes at right angles, and has no lab check."], "members": [{"member": "SrNi2As2 (I4/mmm)", "note": "In HSE06 the program warned of a possible lower state, with a gap or unpaired spins, though true metals can get that warning too. None was searched for.", "r²SCAN": 1.1, "PBEsol": 1.1, "LAK": 1.1, "HSE06": 1.1, "r²SCAN with spin–orbit coupling": 1.0}, {"member": "SrCu2As2 (I4/mmm)", "r²SCAN": 1.0, "PBEsol": 1.6, "LAK": 0.89, "HSE06": 0.8, "r²SCAN with spin–orbit coupling": 0.92}, {"member": "SrRu2As2 (I4/mmm)", "r²SCAN": 0.46, "PBEsol": 0.47, "LAK": 0.45, "HSE06": 0.36, "r²SCAN with spin–orbit coupling": 0.42}, {"member": "SrRh2As2 (I4/mmm)", "note": "In HSE06 the program warned of a possible lower state, with a gap or unpaired spins, though true metals can get that warning too. None was searched for.", "r²SCAN": 0.89, "PBEsol": 0.91, "LAK": 0.9, "HSE06": 0.63, "r²SCAN with spin–orbit coupling": 0.74}, {"member": "SrPd2As2 (I4/mmm)", "note": "In HSE06 the program warned of a possible lower state, with a gap or unpaired spins, though true metals can get that warning too. None was searched for.", "r²SCAN": 0.6, "PBEsol": 0.65, "LAK": 0.53, "HSE06": 0.53, "r²SCAN with spin–orbit coupling": 0.57}], "agreement": {"margin": 0.01, "all methods": {"on_each_member's_sign": {"agree": 5, "disagree": 0}, "on_each_pair's_order": {"agree": 8, "disagree": 1, "too_close_to_tell": 1}}, "PBEsol against r²SCAN": {"on_each_member's_sign": {"agree": 5, "disagree": 0}, "on_each_pair's_order": {"agree": 9, "disagree": 1}, "mean_difference": 0.136, "mean_absolute_difference_as_percent_of_the_mean_size": 16.8, "mean_absolute_difference_in_changes_between_members_as_percent_of_their_mean_size": 73.8}, "LAK against r²SCAN": {"on_each_member's_sign": {"agree": 5, "disagree": 0}, "on_each_pair's_order": {"agree": 9, "disagree": 0, "too_close_to_tell": 1}, "mean_difference": -0.036, "mean_absolute_difference_as_percent_of_the_mean_size": 4.9, "mean_absolute_difference_in_changes_between_members_as_percent_of_their_mean_size": 18.5}, "HSE06 against r²SCAN": {"on_each_member's_sign": {"agree": 5, "disagree": 0}, "on_each_pair's_order": {"agree": 10, "disagree": 0}, "mean_difference": -0.126, "mean_absolute_difference_as_percent_of_the_mean_size": 15.6, "mean_absolute_difference_in_changes_between_members_as_percent_of_their_mean_size": 38.7}, "r²SCAN with spin–orbit coupling against r²SCAN": {"on_each_member's_sign": {"agree": 5, "disagree": 0}, "on_each_pair's_order": {"agree": 10, "disagree": 0}, "mean_difference": -0.08, "mean_absolute_difference_as_percent_of_the_mean_size": 9.9, "mean_absolute_difference_in_changes_between_members_as_percent_of_their_mean_size": 17.9}}}]}